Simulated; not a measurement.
{"title": "First ligand exchange, on β-Si₃N₄(0001) with 6.0 NH₂ and 6.0 NH per nm²: GaCl₃ monomer binds at N–H and loses Cl as HCl", "sort": "first ligand exchange", "process": "Steps of this sort occur in a precursor's half-cycle of atomic layer deposition. These molecules and this surface are one of many combinations that were calculated for comparison, and need not be a working process.", "equation": "N–H* + GaCl₃ → N–GaCl₂* + HCl", "notation": "A star marks what is bound to the surface. GaCl₃ arrives as a monomer. Such compounds can form dimers or chains, and the energies leave out what it takes to part those.", "surface": "β-Si₃N₄(0001) with 6.0 NH₂ and 6.0 NH per nm²", "molecules": ["GaCl₃, gallium trichloride", "HCl, hydrogen chloride"], "series": [{"series": "on several surfaces: GaCl₃ monomer binds at X–H and loses Cl as HCl", "what_changes": "the surface", "here": "β-Si₃N₄(0001) with 6.0 NH₂ and 6.0 NH per nm²"}, {"series": "on β-Si₃N₄(0001) with 6.0 NH₂ and 6.0 NH per nm²: MCl₃ binds at N–H and loses Cl as HCl", "what_changes": "the central atom M", "here": "Ga (monomer)"}, {"series": "on β-Si₃N₄(0001) with 6.0 NH₂ and 6.0 NH per nm²: GaL₃ binds at N–H and loses L as HL", "what_changes": "the ligand L", "here": "Cl (monomer)"}, {"series": "on β-Si₃N₄(0001) with 6.0 NH₂ and 6.0 NH per nm²: a precursor of Ga binds at N–H and loses Cl as HCl", "what_changes": "the rest of the precursor", "here": "GaCl₃ monomer"}], "method": {"slab": "The slab was cut from the bulk crystal, with five atomic planes. Its lowest layers are held at the bulk's places, and their cut bonds are capped with H. Its top was annealed with the learned potential PET-MAD-S 1.6, and r²SCAN+rVV10 then chose among several forms. The cell has r²SCAN+rVV10's own lattice constants. The crystal's own narrow channels run straight through the slab, to its held back. For this record DFT relaxed all but the 60 held atoms of the slab's 159 (Si₄₅N₆₉H₄₅), in a periodic cell of 13.16 by 13.16 Å at 120° (1.50 nm²) that is 25 Å high. Any DFT that went into making the slab beforehand, as for its lattice constants, was done in our DFT code, another plane-wave PAW code.", "dft": "Plane-wave PAW DFT in VASP 6.6.1, with a cutoff of 500 eV, the Γ point alone, Gaussian smearing of 0.01 eV and a dipole correction. Each gas is one molecule in a box, at the same cutoff. The PAW datasets are VASP's Cl_h, Ga_d, H_GW, N_GW_new and Si, whose projectors are applied in real space on slabs. Structures were converged on r²SCAN+rVV10's own forces, to 0.03 eV/Å unless a doubt says otherwise, by our optimiser, in which a learned potential only chooses the next point. Each energy is then a single point from a fresh start, with its total moment held at a whole number. Where a closed shell on a slab had orbitals that polarise easily, or a narrow gap, a start with opposed moments was tried too, and a triplet if that won, if the gap was narrow or, in r²SCAN+rVV10, if one atom had filled and empty levels close together. A molecule with a small gap was tried at other total moments. Other methods began from r²SCAN+rVV10's moments, and on a slab kept an open shell's total. The lowest state is given, and that search can miss a lower one. The values in HSE06-D3(BJ), rev-vdW-DF2 and RPBE are such single points on r²SCAN+rVV10's structures, and not those methods' own minima or saddles. RPBE has no dispersion term, so can put a state that dispersion binds, as it does a large adsorbed molecule, far too high. Short launches in RPBE start each run, seed its spins, and print the charges of r²SCAN+rVV10's orbitals, which they then hold still. Their energies and forces, of which VASP can warn, aren't used.", "search": "Paths were searched with the potential PET-MAD (PET-MAD-S 1.6, learned from r²SCAN without spin), with D3(BJ) added. From 26 choices of reacting atoms it relaxed 207 poses with the bonds half made, tried to climb from 32 of them to saddles, and drove the bonds from 20 other starts, and found 31 paths, repeats included. The choices were of these sorts: at an NH₂ bonded to one Si, with that group's own hydrogen; at an NH₂ bonded to one Si, with the proton brought to an NH bonded to two Si; at an NH₂ bonded to one Si, with the proton brought to an NH₂ bonded to one Si; at an NH bonded to two Si, with that group's own hydrogen; at an NH bonded to two Si, with the proton brought to an NH₂ bonded to one Si; at an NH bonded to two Si, with the proton brought to an NH bonded to two Si; at an NH bonded to two Si, with that group's own hydrogen, from a start that also touches an NH₂ bonded to one Si; at an NH₂ bonded to one Si, with that group's own hydrogen, from a start that also touches an NH bonded to two Si; and 1 more. A second learned potential made 155 further searches for saddles and relaxed 200 poses of the adsorbed gas. The path that is given began as the second potential's proposal. 7 of the lowest paths were then tried in DFT. The record gives one that runs downhill from the gas if there is one, and otherwise the lowest, preferring those without side reactions. Each saddle has a negative curvature in DFT, and was followed down on both sides. A lower path, or another reaction altogether, may exist. Any barrier between the gas and the path's start wasn't searched for in DFT.", "clusters": "A value “on a cluster” is the slab's in HSE06-D3(BJ), plus the named method's less HSE06-D3(BJ)'s on H15Cl3GaN5Si4, which is cut from each structure around the reacting atoms, with H on its 10 cut bonds. A gas is its own cluster. Those runs are PySCF's, all-electron and scalar-relativistic (X2C), with density fitting and no counterpoise correction. The functionals are in x2c-TZVPPall with added diffuse functions, and the VV10 and rVV10 terms are evaluated on densities that were converged without them. Whatever the cluster leaves out, such as most of a molecule's binding by dispersion, stays the hybrid's. As a test of the cut, the change from r²SCAN+rVV10 to HSE06-D3(BJ) in the barrier differs by 0.01 eV between cluster and slab, or 1% of that value. In six other cases, ωB97M-V's values on a cluster lay a mean 0.07 eV (6%) from its values on the whole slab in our DFT code, mostly binding more, and 0.19 eV (25%) for one adsorption.", "zero_point_terms": "They are harmonic, from the vibrations of 12 atoms at and around the reacting bonds, with all the others held. Each is for r²SCAN+rVV10's own states, and needn't suit a method whose value is between others. DFT's are from central differences of 0.03 Å, which soften the turning of an X–H, so that a free H₂'s or HF's reads up to about 200i cm⁻¹. "}, "known_errors": ["This sort of step missed our check against measurements. Against 4 measured apparent activation energies, of silanes with silica's OH and of water with Al–CH₃, with zero-point terms added, r²SCAN+rVV10 was off by 0.27 eV on average (31% of their mean size), and too low in 2. On the same structures the error was 0.26 eV (30%) in HSE06-D3(BJ), 0.28 eV (33%) in rev-vdW-DF2, 0.48 eV (56%) in RPBE. Of 5 differences over 0.3 eV between those cases, r²SCAN+rVV10 had the right sign in 3, and was off by 0.45 eV (55%) on average. One reference was measured in supercritical CO₂, and one is our slope through two measured rates. No barrier of a metal precursor, or on a nitride, was checked. As a rough test of energies, one molecule's ligand exchanges in r²SCAN+rVV10 released this share of a whole cycle's measured heat, which includes the film's condensation: 72% for Al₂O₃. These checks, and any counts of repeated searches, are from calculations in our DFT code, another code. On our DFT code's structures for 81 cases, VASP's barriers and energies differed from that code's by a mean 0.016 eV in r²SCAN+rVV10 (1.4% of their mean size), by 0.009 eV or less in HSE06-D3(BJ) and RPBE (under 1%), and by 0.031 eV in rev-vdW-DF2 (3%). In the 38 quickest of 64 cases that were repeated whole, r²SCAN+rVV10's values differed by a median 0.013 eV (1%). But three of those searches ended with another path or site, and had values up to fourfold, or 1.5 eV, apart.", "In 97 random steps of this kind, searched with one potential, a second search with twice the tries found a path more than 0.1 eV lower, or one with no barrier, in 16, where barriers averaged 0.9 eV. Three slower ones hadn't ended, and neither search can find a mechanism that wasn't among its routes.", "In our DFT code, a finer k-mesh moved barriers and reaction energies by under 0.01 eV on average (under 1%), and by 0.17 eV at most.", "Energies are electronic ones, extrapolated to no smearing, with no zero-point, thermal or entropy terms and no spin–orbit coupling. They hold for this slab and coverage, and the slab's size wasn't varied for this case."], "doubts": ["Some of these results are doubtful; see the notes after them."], "reacting_bonds": {"site_and_mechanism": "at an NH₂ bonded to one Si, with the proton brought to an NH bonded to two Si (as the search began, since a pair that it drew together doesn't meet on the path)", "bonds_to_form": ["Ga160–N134"], "bonds_to_break": ["N134–H137", "Ga160–Cl161"], "pairs_that_the_search_drew_together": ["H137–Cl161", "H137–N104"]}, "outcome": "Two saddles were found on the path. The path's largest rise is from the path's start to the products apart.", "values": [{"quantity": "barrier", "definition": "The energy of saddle 2 less that of the path's start. It's the path's largest rise from a minimum to a later saddle. In RPBE, another of the path's saddles or minima gives a larger value, which is the one given.", "eV": {"r²SCAN+rVV10": 1.49, "HSE06-D3(BJ)": 1.53, "rev-vdW-DF2": 1.43, "RPBE": 1.51, "ωB97M-V on a cluster": 1.45}, "agreement": "The slab's 3 methods with dispersion span 0.10 eV, or 7% of r²SCAN+rVV10's value.", "zero_point_term_to_add_eV": {"r²SCAN+rVV10": -0.17}}, {"quantity": "saddle's energy from the gas", "definition": "The energy of saddle 2 less that of the reactants apart. It's negative where the saddle lies below the gas's level. In RPBE, another of the path's saddles or minima gives a larger value, which is the one given.", "eV": {"r²SCAN+rVV10": -0.6, "HSE06-D3(BJ)": -0.69, "rev-vdW-DF2": -0.46, "RPBE": 0.48, "ωB97M-V on a cluster": -0.67}, "agreement": "The slab's 3 methods with dispersion agree on the sign, and span 0.23 eV, or 38% of r²SCAN+rVV10's value. RPBE, without dispersion, has the opposite sign to r²SCAN+rVV10.", "zero_point_term_to_add_eV": {"r²SCAN+rVV10": -0.1}}, {"quantity": "reverse barrier, out of an earlier well", "definition": "The energy of saddle 1 less that of intermediate 1. It's the largest such rise on the way back from the path's end. Intermediate 1 comes before the step's own change is complete, and from the path's end back to it the largest rise is only 0.04 eV in r²SCAN+rVV10.", "eV": {"r²SCAN+rVV10": 0.26, "HSE06-D3(BJ)": 0.32, "rev-vdW-DF2": 0.28, "RPBE": 0.31, "ωB97M-V on a cluster": 0.26}, "agreement": "The slab's 3 methods with dispersion span 0.06 eV, or 23% of r²SCAN+rVV10's value.", "zero_point_term_to_add_eV": {"r²SCAN+rVV10": 0.01}}, {"quantity": "largest rise", "definition": "Each method's own largest rise from one state to a later one, between the reactants and the products, among the states that it calculated. In r²SCAN+rVV10 it's from the path's start to the products apart.", "eV": {"r²SCAN+rVV10": 1.79, "HSE06-D3(BJ)": 1.83, "rev-vdW-DF2": 1.69, "RPBE": 1.51, "ωB97M-V on a cluster": 1.72}, "agreement": "The slab's 3 methods with dispersion span 0.14 eV, or 8% of r²SCAN+rVV10's value.", "zero_point_term_to_add_eV": {"r²SCAN+rVV10": -0.2}}, {"quantity": "adsorption energy", "definition": "The energy of the path's start less that of the reactants apart. It's negative where the gas binds, before it reacts. Places near the reacting sites were searched, and DFT also began from the lowest pose of a separate search over the whole face.", "eV": {"r²SCAN+rVV10": -2.09, "HSE06-D3(BJ)": -2.22, "rev-vdW-DF2": -1.89, "RPBE": -1.03, "ωB97M-V on a cluster": -2.12}, "agreement": "The slab's 3 methods with dispersion agree on the sign, and span 0.33 eV, or 16% of r²SCAN+rVV10's value. RPBE, without dispersion, has the same sign as r²SCAN+rVV10.", "zero_point_term_to_add_eV": {"r²SCAN+rVV10": 0.07}}, {"quantity": "reaction energy", "definition": "The energy of the products apart less that of the reactants apart. It's negative where the step releases energy. The surface after was relaxed from this path's end, and may not be in its lowest form.", "eV": {"r²SCAN+rVV10": -0.31, "HSE06-D3(BJ)": -0.39, "rev-vdW-DF2": -0.2, "RPBE": 0.37, "ωB97M-V on a cluster": -0.4}, "agreement": "The slab's 3 methods with dispersion agree on the sign, and span 0.19 eV, or 61% of r²SCAN+rVV10's value. RPBE, without dispersion, has the opposite sign to r²SCAN+rVV10.", "zero_point_term_to_add_eV": {"r²SCAN+rVV10": -0.13}}, {"quantity": "reaction energy to the lowest product found", "definition": "The same equation's energy, to the lowest product of a separate search over sites and conformers, which a learned potential proposed and DFT relaxed. No path to that product was calculated. This case's series take this value. Its route or site, before it relaxed: at an NH bonded to two Si, with the proton brought to an NH bonded to two Si. In it N97 is bonded to Si70, Si86 and Ga160; N104 is bonded to H128, Si68 and Si91; Ga160 is bonded to N97, Cl163, Cl161, N152 and N144. It's the lower of the two in r²SCAN+rVV10, but in RPBE the product of the plain reaction energy lies lower.", "eV": {"r²SCAN+rVV10": -0.55, "HSE06-D3(BJ)": -0.65, "rev-vdW-DF2": -0.38, "RPBE": 0.59}, "agreement": "The slab's 3 methods with dispersion agree on the sign, and span 0.27 eV, or 49% of r²SCAN+rVV10's value. RPBE, without dispersion, has the opposite sign to r²SCAN+rVV10."}, {"quantity": "reaction energy before anything leaves", "definition": "The energy of the path's end less that of the reactants apart.", "eV": {"r²SCAN+rVV10": -0.64, "HSE06-D3(BJ)": -0.73, "rev-vdW-DF2": -0.51, "RPBE": 0.3, "ωB97M-V on a cluster": -0.7}, "agreement": "The slab's 3 methods with dispersion agree on the sign, and span 0.22 eV, or 34% of r²SCAN+rVV10's value. RPBE, without dispersion, has the opposite sign to r²SCAN+rVV10.", "zero_point_term_to_add_eV": {"r²SCAN+rVV10": -0.09}}, {"quantity": "desorption energy of what leaves", "definition": "The energy of the products apart less that of the path's end. It includes the surface's relaxation afterwards, and no barrier to it was searched for.", "eV": {"r²SCAN+rVV10": 0.33, "HSE06-D3(BJ)": 0.34, "rev-vdW-DF2": 0.32, "RPBE": 0.07, "ωB97M-V on a cluster": 0.3}, "agreement": "The slab's 3 methods with dispersion agree on the sign, and span 0.02 eV, or 6% of r²SCAN+rVV10's value. RPBE, without dispersion, has the same sign as r²SCAN+rVV10.", "zero_point_term_to_add_eV": {"r²SCAN+rVV10": -0.04}}], "rate_constants": {"about": "log₁₀ of rates in s⁻¹ over one saddle at one site, by harmonic transition-state theory. Each takes its method's energies, and r²SCAN+rVV10's quantum vibrations of the atoms that the zero-point terms cover, with those under 50 cm⁻¹ raised to that. The spread is that of the methods with dispersion. It isn't the whole error, since tunnelling, other paths, anharmonic motion and the other atoms' entropy are left out. None is given where a barrier is too low for the theory, or from a molecule that the method binds by under 3kT. They haven't been checked against measurements, and aren't rates of growth or etching.", "tables": [{"of": "From the path's start over saddle 2. The molecule can desorb instead, so this doesn't rank gases by how readily they react. In RPBE another saddle or minimum gives a larger rise, so there the step is probably slower. The products lie above this saddle, so the whole step can be far slower.", "rates": [{"celsius": 100, "log10_per_second": {"r²SCAN+rVV10": -4.7, "HSE06-D3(BJ)": -5.2, "rev-vdW-DF2": -3.8, "RPBE": -3.5, "ωB97M-V on a cluster": -4.1}, "spread_in_decades": 1.4}, {"celsius": 200, "log10_per_second": {"r²SCAN+rVV10": -0.7, "HSE06-D3(BJ)": -1.1, "rev-vdW-DF2": -0.1, "RPBE": 0.2, "ωB97M-V on a cluster": -0.3}, "spread_in_decades": 1.0}, {"celsius": 300, "log10_per_second": {"r²SCAN+rVV10": 1.9, "HSE06-D3(BJ)": 1.5, "rev-vdW-DF2": 2.4, "RPBE": 2.6, "ωB97M-V on a cluster": 2.2}, "spread_in_decades": 0.9}, {"celsius": 400, "log10_per_second": {"r²SCAN+rVV10": 3.7, "HSE06-D3(BJ)": 3.4, "rev-vdW-DF2": 4.2, "RPBE": 4.4, "ωB97M-V on a cluster": 4.0}, "spread_in_decades": 0.8}]}, {"of": "Backwards from intermediate 1 over saddle 1.", "rates": [{"celsius": 100, "log10_per_second": {"r²SCAN+rVV10": 9.1, "HSE06-D3(BJ)": 8.3, "rev-vdW-DF2": 8.7, "RPBE": null, "ωB97M-V on a cluster": 9.1}, "spread_in_decades": 0.8}, {"celsius": 200, "log10_per_second": {"r²SCAN+rVV10": 9.9, "HSE06-D3(BJ)": 9.3, "rev-vdW-DF2": 9.6, "RPBE": null, "ωB97M-V on a cluster": 9.9}, "spread_in_decades": 0.6}, {"celsius": 300, "log10_per_second": {"r²SCAN+rVV10": 10.4, "HSE06-D3(BJ)": 9.9, "rev-vdW-DF2": 10.2, "RPBE": null, "ωB97M-V on a cluster": 10.4}, "spread_in_decades": 0.5}, {"celsius": 400, "log10_per_second": {"r²SCAN+rVV10": 10.8, "HSE06-D3(BJ)": 10.4, "rev-vdW-DF2": 10.6, "RPBE": null, "ωB97M-V on a cluster": 10.8}, "spread_in_decades": 0.4}]}]}, "notes": ["HSE06-D3(BJ)'s exact exchange is on VASP's coarser grid (PRECFOCK = Fast). "], "states": {"about": "All of these are r²SCAN+rVV10's, unless a key names another method. An atom's number is its place in the cell, and a bonded neighbour is any atom within about 1.3 times the sum of the covalent radii, which at a saddle can be a mere contact. Energies count from the surface before the step, with any arriving gas far away. An imaginary wavenumber is from DFT's curvature along a direction that the optimiser's model gave, so its size is roughly a lower limit. Stiff vibrations are the harmonic ones above 1300 cm⁻¹, of the atoms around the reacting bonds alone. A slab's gap and edges are those of the whole thin slab at its k-points, surface states and underside included, so they aren't the material's own. Where a molecule has no bound empty level, its LUMO is a state of its box. The dipole is the whole cell's, and is positive where its positive end is on top. Bader's charges are from VASP's smooth valence density, in basins that critic2 found, and in tests lay up to 0.23 e from those of our DFT code (about 6% of Si's, and 10% of H's). ", "in_order": [{"state": "the surface before the step", "is": "a minimum", "lengths_Å": {"N134–H137": 1.01, "H137–N104": 3.8}, "stiff_vibrations_per_cm": [1527, 3393, 3502, 3602], "bonded_neighbours_Å": {"N104": "H128 1.02, Si68 1.71, Si91 1.71", "N134": "H140 1.01, H137 1.01, Si86 1.73", "H137": "N134 1.01"}, "bader_charges_e": {"N104": -2.02, "N134": -1.67, "H137": 0.43}, "gap_eV": {"r²SCAN+rVV10": 3.7, "HSE06-D3(BJ)": 4.14}, "band_edges_from_the_vacuum_eV": {"r²SCAN+rVV10": {"highest_filled": -4.24, "lowest_empty": -0.55}, "HSE06-D3(BJ)": {"highest_filled": -4.86, "lowest_empty": -0.73}}, "dipole_e_Å": 0.75}, {"state": "the arriving gas", "is": "a molecule of GaCl₃", "lengths_Å": {"Ga160–Cl161": 2.1}, "bonded_neighbours_Å": {"Ga160": "Cl163 2.10, Cl161 2.10, Cl162 2.10", "Cl161": "Ga160 2.10"}, "bader_charges_e": {"Ga160": 1.57, "Cl161": -0.52}, "homo_lumo_gap_eV": {"r²SCAN+rVV10": 5.63, "HSE06-D3(BJ)": 6.59}}, {"state": "the path's start", "is": "a minimum", "energy_eV": -2.09, "lengths_Å": {"Ga160–N134": 1.98, "N134–H137": 1.04, "Ga160–Cl161": 2.16, "H137–Cl161": 3.26, "H137–N104": 1.87}, "stiff_vibrations_per_cm": [1585, 3095, 3294, 3350], "bonded_neighbours_Å": {"N104": "H128 1.03, Si68 1.72, Si91 1.73", "N134": "H140 1.03, H137 1.04, Si86 1.80, Ga160 1.98", "H137": "N134 1.04", "Ga160": "N134 1.98, Cl161 2.16, Cl162 2.17, Cl163 2.17", "Cl161": "Ga160 2.16"}, "bader_charges_e": {"N104": -2.0, "N134": -1.66, "H137": 0.52, "Ga160": 1.64, "Cl161": -0.61, "sum over the atoms from the gas": -0.21}, "gap_eV": {"r²SCAN+rVV10": 4.04, "HSE06-D3(BJ)": 4.72}, "dipole_e_Å": -0.4}, {"state": "saddle 1", "is": "a saddle", "energy_eV": -0.76, "lengths_Å": {"Ga160–N134": 2.04, "N134–H137": 1.05, "Ga160–Cl161": 3.07, "H137–Cl161": 2.01, "H137–N104": 3.4}, "angles_deg": {"H137–N134–Ga160": 96, "Cl161–Ga160–N134": 65}, "stiff_vibrations_per_cm": [1499, 2891, 3339, 3476], "bonded_neighbours_Å": {"N104": "H128 1.02, Si68 1.71, Si91 1.72", "N134": "H140 1.02, H137 1.05, Si86 1.81, Ga160 2.04", "H137": "N134 1.05", "Ga160": "N134 2.04, N143 2.16, Cl162 2.17, Cl163 2.19", "Cl161": "none"}, "bader_charges_e": {"N104": -2.02, "N134": -1.64, "H137": 0.52, "Ga160": 1.65, "Cl161": -0.77}, "gap_eV": {"r²SCAN+rVV10": 3.66, "HSE06-D3(BJ)": 4.58}, "dipole_e_Å": -0.74, "other_bonds_since_the_reactants": "N143–Ga160 formed"}, {"state": "intermediate 1", "is": "a minimum", "energy_eV": -1.01, "lengths_Å": {"Ga160–N134": 1.98, "N134–H137": 1.1, "Ga160–Cl161": 4.02, "H137–Cl161": 1.86, "H137–N104": 3.23}, "stiff_vibrations_per_cm": [1515, 2264, 3349, 3455], "bonded_neighbours_Å": {"N104": "H128 1.02, Si68 1.71, Si91 1.72", "N134": "H140 1.02, H137 1.10, Si86 1.81, Ga160 1.98", "H137": "N134 1.10", "Ga160": "N134 1.98, N143 2.09, Cl162 2.15, Cl163 2.17", "Cl161": "none"}, "bader_charges_e": {"N104": -2.01, "N134": -1.64, "H137": 0.52, "Ga160": 1.65, "Cl161": -0.77}, "gap_eV": {"r²SCAN+rVV10": 3.92, "HSE06-D3(BJ)": 4.74}, "dipole_e_Å": -0.67, "other_bonds_since_the_reactants": "N143–Ga160 formed"}, {"state": "saddle 2", "is": "a saddle", "energy_eV": -0.6, "lengths_Å": {"Ga160–N134": 1.88, "N134–H137": 2.62, "Ga160–Cl161": 4.12, "H137–Cl161": 1.29, "H137–N104": 4.77}, "angles_deg": {"H137–N134–Ga160": 81, "Cl161–Ga160–N134": 59}, "imaginary_wavenumber_per_cm": 243, "stiff_vibrations_per_cm": [2821, 3393, 3552], "bonded_neighbours_Å": {"N104": "H128 1.02, Si68 1.71, Si91 1.71", "N134": "H140 1.01, Si86 1.72, Ga160 1.88", "H137": "Cl161 1.29", "Ga160": "N134 1.88, N143 2.10, Cl163 2.18, Cl162 2.20", "Cl161": "H137 1.29"}, "bader_charges_e": {"N104": -2.01, "N134": -1.75, "H137": 0.33, "Ga160": 1.64, "Cl161": -0.35}, "gap_eV": {"r²SCAN+rVV10": 3.92, "HSE06-D3(BJ)": 4.58}, "dipole_e_Å": -0.27, "other_bonds_since_the_reactants": "N143–Ga160 formed"}, {"state": "the path's end", "is": "a minimum", "energy_eV": -0.64, "lengths_Å": {"Ga160–N134": 1.87, "N134–H137": 3.22, "Ga160–Cl161": 3.99, "H137–Cl161": 1.3, "H137–N104": 5.57}, "stiff_vibrations_per_cm": [2671, 3407, 3556], "bonded_neighbours_Å": {"N104": "H128 1.02, Si68 1.71, Si91 1.71", "N134": "H140 1.01, Si86 1.72, Ga160 1.87", "H137": "Cl161 1.30", "Ga160": "N134 1.87, N143 2.10, Cl163 2.18, Cl162 2.22", "Cl161": "H137 1.30"}, "bader_charges_e": {"N104": -2.01, "N134": -1.74, "H137": 0.35, "Ga160": 1.64, "Cl161": -0.39}, "gap_eV": {"r²SCAN+rVV10": 3.9, "HSE06-D3(BJ)": 4.56}, "dipole_e_Å": -0.24, "other_bonds_since_the_reactants": "N143–Ga160 formed"}, {"state": "the surface after the step", "is": "a minimum", "lengths_Å": {"Ga160–N134": 1.88}, "stiff_vibrations_per_cm": [3396, 3559], "bonded_neighbours_Å": {"N104": "H128 1.02, Si68 1.71, Si91 1.71", "N134": "H140 1.01, Si86 1.72, Ga160 1.88", "Ga160": "N134 1.88, N143 2.11, Cl163 2.19, Cl162 2.19"}, "bader_charges_e": {"N104": -2.01, "N134": -1.75, "Ga160": 1.65}, "gap_eV": {"r²SCAN+rVV10": 3.96, "HSE06-D3(BJ)": 4.58}, "band_edges_from_the_vacuum_eV": {"r²SCAN+rVV10": {"highest_filled": -5.36, "lowest_empty": -1.41}, "HSE06-D3(BJ)": {"highest_filled": -5.98, "lowest_empty": -1.4}}, "dipole_e_Å": -0.18, "other_bonds_since_the_reactants": "N143–Ga160 formed"}, {"state": "the leaving gas", "is": "a molecule of HCl", "lengths_Å": {"H137–Cl161": 1.28}, "stiff_vibrations_per_cm": [2973], "bonded_neighbours_Å": {"H137": "Cl161 1.28", "Cl161": "H137 1.28"}, "bader_charges_e": {"H137": 0.29, "Cl161": -0.29}, "homo_lumo_gap_eV": {"r²SCAN+rVV10": 7.8, "HSE06-D3(BJ)": 8.31}}]}, "structures": {"about": "Positions in Å of the reacting groups and the atoms that hold them, with the vacuum along +z. The slab is periodic in its plane, so two bonded atoms may be printed a cell apart. The minima and saddles are r²SCAN+rVV10's.", "the path's start": "Si68 2.68 7.39 11.54; Si86 1.54 9.86 12.96; Si91 1.14 5.16 13.02; N104 2.19 6.52 12.94; H128 3.00 6.37 13.56; N134 2.12 8.89 14.36; H137 1.84 7.91 14.14; H140 3.14 8.88 14.23; N143 4.35 12.49 14.45; Ga160 1.95 9.10 16.32; Cl161 0.07 8.19 16.86; Cl162 2.10 11.19 16.91; Cl163 3.69 7.97 16.96", "saddle 1": "Si68 2.67 7.39 11.56; Si86 1.54 9.85 12.97; Si91 1.13 5.18 13.03; N104 2.16 6.56 12.97; H128 2.94 6.43 13.62; N134 2.18 9.24 14.55; H137 1.35 9.02 15.16; H140 2.77 8.41 14.53; N143 4.23 12.03 14.63; Ga160 2.96 10.69 15.75; Cl161 0.05 9.95 16.39; Cl162 2.36 12.35 17.01; Cl163 4.45 9.44 16.76", "saddle 2": "Si68 2.66 7.41 11.57; Si86 1.53 9.81 13.05; Si91 1.13 5.18 13.03; N104 2.15 6.55 12.96; H128 2.90 6.51 13.65; N134 2.20 9.27 14.54; H137 0.60 9.20 16.62; H140 2.14 8.31 14.86; N143 4.18 12.00 14.66; Ga160 3.10 10.49 15.64; Cl161 0.06 8.13 17.10; Cl162 1.83 11.64 17.02; Cl163 4.65 9.54 16.85", "the path's end": "Si68 2.66 7.41 11.57; Si86 1.53 9.80 13.05; Si91 1.13 5.18 13.03; N104 2.14 6.56 12.96; H128 2.88 6.53 13.66; N134 2.22 9.26 14.52; H137 0.57 9.75 17.24; H140 2.05 8.34 14.90; N143 4.17 12.00 14.66; Ga160 3.09 10.48 15.64; Cl161 -0.03 8.60 17.27; Cl162 1.83 11.64 17.04; Cl163 4.64 9.56 16.87"}, "notes_on_the_results": {"doubts": ["At saddle 2 none of the step's own bonds is clearly forming or breaking: each is either well beyond a bond's length or little changed by the unstable mode, in which H137 moves most. So it's either a very loose saddle or that of another motion on the way, such as a group's turning. Values that rest on it are this path's, and a better path may lie lower."]}, "run_times": ["search for the step's paths with the learned potential PET-MAD and D3(BJ) (163 atoms): 7,039 s on 16 vCPUs (AMD EPYC).", "first guesses at the step's saddles with the learned potential PET-MAD and D3(BJ) (163 atoms): 862 s on 16 vCPUs (AMD EPYC).", "searches for saddles and their ends with a learned potential, and not DFT, 3 runs (163 atoms): 31 to 363 s each on one shared H100.", "relaxations with a learned potential, and not DFT, 2 runs (161 to 163 atoms): 35 to 52 s each on one shared H100.", "checks of the proposed structures with the learned potential PET-MAD and D3(BJ), 2 runs (163 atoms): 51 to 291 s each on 8 vCPUs (AMD EPYC, Intel Xeon).", "search for the lowest product with the learned potential PET-MAD and D3(BJ) (163 atoms): 585 s on 16 vCPUs (AMD EPYC).", "single points of a molecule or a capped cluster in HSE06-D3(BJ), ωB97M-V, r²SCAN+rVV10, in a triple-zeta basis, in PySCF, 3 runs (2 to 24 atoms): 7 to 152 s each on 8 vCPUs (AMD EPYC).", "single points of a molecule or a capped cluster in HSE06-D3(BJ), ωB97M-V, r²SCAN+rVV10, in a triple-zeta basis, in PySCF, 6 runs (26 to 28 atoms): 175 to 324 s each on 16 vCPUs (AMD EPYC)."]}